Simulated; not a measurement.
{"formula": "NiPdO3", "space_group": "C2/c", "property": "refractive index and optical absorption", "method": {"name": "r²SCAN+U by independent particles, moved to HSE06's gap, without excitons, local fields, phonons or spin–orbit coupling", "program": "dft", "known_error": "We have no test on magnets, and in our tests on 54 other crystals with direct gaps over 1.2 eV, it missed the refractive index measured below the gap by 3% on average."}, "notes": ["The onsets share the error of HSE06's gap. In our tests on 44 magnetic insulators of 3d metals, HSE06 missed the measured gap, mostly an edge of absorption, by 0.7 eV on average, and was usually too wide.", "Coordinates of k are in the reciprocal axes of the conventional cell.", "The remaining notes are on the crystal's structure and ground state.", "In our tests on oxides of divalent Mn or Ni, the gap in r²SCAN with a U was mostly too narrow, by up to 1.8 eV.", "r²SCAN+U can choose the wrong magnetic order, or give one to a crystal that really has none."], "caution": "Some of these results are doubtful; see the notes after them.", "structure": {"cell": {"a": 9.799, "b": 8.723, "c": 5.277, "beta": 94.16}, "sites": [["Ni", "8f", 0.19, 0.0986, 0.2922], ["Pd", "4e", 0, 0.4116, 0.25], ["Pd", "4e", 0, 0.7672, 0.25], ["O", "8f", 0.1057, 0.2539, 0.0851], ["O", "8f", 0.1077, 0.4152, 0.5942], ["O", "8f", 0.134, 0.0889, 0.6284]], "relaxed_in": "r²SCAN+U (U = 2.4 eV on Ni)", "starting_structure": "a calculated one from the Alexandria database"}, "values": {"refractive_index_at_long_wavelengths": 2.93, "electronic_permittivity": 8.58, "refractive_index_at_589_nm": 3.36, "refractive_index_at_589_nm_by_polarisation": {"at 18° from a": 3.31, "along b": 3.36, "at 22° from c": 3.43}, "birefringence_at_long_wavelengths": 0.171, "birefringence_at_589_nm": 0.116, "abbe_number": null, "onset_of_direct_absorption_at_1_per_μm_eV": 1.82, "onset_above_band_gap_eV": 0.11, "onset_of_direct_absorption_at_10_per_μm_eV": 2.34, "direct_absorption_at_589_nm_per_μm": 7.8, "efficiency_of_an_ideal_solar_cell_0.5_μm_thick_by_direct_absorption_percent": 24.8}, "ground_state": {"method": "r²SCAN+U", "program": "dft", "energy_above_hull_meV_per_atom": 151, "magnetic_order": "antiferromagnetic"}, "notes_on_the_results": {"notes": ["Every transition is moved up by 1.03 eV, which makes the least direct gap 1.80 eV, as in HSE06. The band gap in HSE06 is 1.71 eV, and without phonons nothing is absorbed between the two.", "The transition across r²SCAN+U's least direct gap, at a point near k = (0.57, 0.1, −0.32), is weak: its Kane energy 2|p|²/m is 0.02 eV, as a mean over polarisations. No transition at that point up to 3.0 eV higher has a mean Kane energy of 1 eV.", "The polarisations' onsets lie close together: their spread, from where one reaches 1 per μm to where all do, is 0.06 eV.", "Up to 9 eV, the mean ε₂, smoothed by 0.1 eV, has a peak of 11 at 3.4 eV.", "Light of 589 nm lies above the direct gap, so the index there is the real part of a complex one, which we haven't tested and which can change fast with the wavelength. The mean index rises by 0.0454 from 656 to 486 nm, for an Abbe number of 52.1, which doesn't count, since the crystal absorbs at or near those wavelengths.", "Sunlight (AM1.5G) offers 22.2 mA/cm² above the band gap of 1.71 eV, of which a film 500 nm thick on a mirror, with no reflection at its front, absorbs 19.2 by direct transitions. With only the radiative loss of a perfect absorber with that gap, a film's efficiency would be 24.8%. That is as uncertain as the absorption near the edge.", "The shift exceeds the gap that it corrects, so the strength of the absorption near the edge is uncertain. Where that absorption is strong, the index is uncertain too, even at long wavelengths. In a magnet one shift for all transitions is crude, and those within an ion's own shell, which colour many such crystals, are missing.", "The remaining notes are on the crystal's structure and ground state.", "The crystal lies 151 meV per atom above another structure of this formula, one built by analogy with a form of NiVO₃, in space group R-3."]}, "run_times": {"this_property": ["HSE06 single point with band energies (20 atoms, 32 k-points, bands at 5 k-points, spin-polarised): 3.0 min on 16 vCPUs (Intel Xeon).", "r²SCAN+U single point with independent-particle optics (20 atoms, 180 k-points, 45-point k-mesh for the optics, 201 bands, k·p interpolation between the k-points, spin-polarised): 2.3 min on 16 vCPUs (Intel Xeon).", "r²SCAN+U single point with independent-particle optics (20 atoms, 180 k-points, 1 k-point for the optics, 65 empty bands, spin-polarised): 2.5 min on 16 vCPUs (Intel Xeon).", "Together these used 2.1 vCPU-hours."]}}